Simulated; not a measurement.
{"formula": "Mg2AgAl", "space_group": "Amm2", "property": "Bader charges", "method": {"name": "r²SCAN, with Bader's analysis of the density", "program": "our DFT code", "known_error": "In our tests on over 100 crystals, our DFT code's and VASP's mean charges of an element differed by 0.01 e in the median, and by about 0.3 e at most, in perchlorates, where our DFT code's match a calculation with all the electrons."}, "notes": ["A Bader charge is not an oxidation state: in a salt it's usually smaller, and in an alloy it also counts how the atoms share the space.", "Our own script averages the atoms' charges, and gives any maximum of the density on a bond between two like atoms of a non-metal or metalloid to those atoms.", "Electrons between the atoms, as in an electride, count as an atom's unless the density has a maximum there."], "values": {"mean_charges_e": {"Mg": 1.49, "Ag": -1.98, "Al": -1.01}, "mean_basin_volumes_Å3": {"Mg": 7.1, "Ag": 33.0, "Al": 28.6}}, "structure": {"cell": {"a": 4.497, "b": 3.131, "c": 10.76}, "sites": [["Mg", "2a", 0, 0, 0], ["Mg", "2b", 0.5, 0, 0.334], ["Ag", "2a", 0, 0, 0.7345], ["Al", "2b", 0.5, 0, 0.6015]], "relaxed_in": "r²SCAN", "starting_structure": "a calculated one from the Alexandria database"}, "ground_state": {"method": "r²SCAN", "program": "our DFT code", "energy_above_hull_meV_per_atom": 43, "magnetic_order": "none"}, "notes_on_the_results": {"notes": ["The remaining notes are on the crystal's structure and ground state.", "Another structure of this formula, one from Alexandria in space group Cmcm, lies 27 meV per atom below the crystal."]}, "run_times": {"this_property": ["Our DFT code, r²SCAN single point with Bader charges (4 atoms, 3,000 k-points): 24 s on 4 vCPUs (AMD EPYC)."]}}